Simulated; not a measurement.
{"series": "the reactions of one O vacancy (at O193, a vacancy of O) in a stack of amorphous HfO₂ on amorphous In₃GaZn₂O₈, by the reagent", "what_changes": "the reagent", "about": "These values are gathered from the members' own records, and the series may have further members that aren't given here. A pair of members is compared in the methods that have both. The methods disagree on it if two put it in opposite orders, each by more than any stated margin, and it's otherwise too close to tell if one is within that margin. Signs are counted likewise. A percentage is null where the mean size is within the margin. Agreement between methods doesn't show that they're right.", "quantities": [{"quantity": "the barrier from the start, in eV", "methods_and_checks": ["Plane-wave PAW DFT, with waves that fade out about a cutoff of 510 eV and end at 561, the one k-point (¼, ¼, ¼) and 0.01 eV of Gaussian smearing. A learned potential proposed each route, and r²SCAN and HSE06 each relaxed its ends and its elastic band, unless a member's note says otherwise. The other hybrids are single points on HSE06's path, and the other functionals on r²SCAN's. Each member has its own lowest route, so the partner atoms can differ, as well as what the series changes. A route has a start and an end. Each is this route's own local minimum, with the reactants or the products side by side, and their lowest form can lie well under it. Against 10 measured activation energies of H₂'s reaction with dangling bonds and of the H's loss, with zero-point terms, HSE06 was 0.35 eV off on average (16% of their size). That missed our marks, but beat predicting no change between like cases. The others' mean misses were: HISS 0.36 eV (17%), r²SCAN 0.39 eV (18%). At the Si and Ge of a channel, its barriers counted from H₂ in the gas were on average 0.33 eV too low (21%), and its energies to free an H atom 0.48 eV too high (18%). Some of the measured barriers count from H₂ dissolved in the oxide, which could move that first error by 0.1 eV (6%) either way. Those are all in Si, SiGe, SiC or SiO₂, and no other material's, passivant's or step's energy was checked."], "members": [{"member": "H that leaves", "note": "The step is H in the O vacancy → the vacancy + H on a nearby anion, in a cell of charge +1. In r²SCAN an atom over 5 Å away moves by over 0.4 Å between the ends, so the energies may include a change in the stack itself. In r²SCAN another route's end, with the products placed otherwise, lies 1.69 eV under this one's, so the barrier from there is that much higher. The two paths differ in whether In5–O260 changes, so some of the functionals' spread may come from that.", "HSE06": 1.92, "HISS": 2.17, "r²SCAN": 1.87}, {"member": "a proton that strips its H", "note": "The step is H in the O vacancy + H on a nearby anion → the vacancy + H₂, in a cell of charge +2.", "HSE06": 0.51, "HISS": 0.42, "r²SCAN": 0.47}], "agreement": {"margin": 0.05, "all methods": {"on_each_member's_sign": {"agree": 2, "disagree": 0}, "on_each_pair's_order": {"agree": 1, "disagree": 0}}, "HISS against HSE06": {"on_each_member's_sign": {"agree": 2, "disagree": 0}, "on_each_pair's_order": {"agree": 1, "disagree": 0}, "mean_difference": 0.08, "mean_absolute_difference_as_percent_of_the_mean_size": 14.0, "mean_absolute_difference_in_changes_between_members_as_percent_of_their_mean_size": 24.1}, "r²SCAN against HSE06": {"on_each_member's_sign": {"agree": 2, "disagree": 0}, "on_each_pair's_order": {"agree": 1, "disagree": 0}, "mean_difference": -0.045, "mean_absolute_difference_as_percent_of_the_mean_size": 3.7, "mean_absolute_difference_in_changes_between_members_as_percent_of_their_mean_size": 0.7}}}, {"quantity": "the reverse barrier, in eV", "methods_and_checks": ["Plane-wave PAW DFT, with waves that fade out about a cutoff of 510 eV and end at 561, the one k-point (¼, ¼, ¼) and 0.01 eV of Gaussian smearing. A learned potential proposed each route, and r²SCAN and HSE06 each relaxed its ends and its elastic band, unless a member's note says otherwise. The other hybrids are single points on HSE06's path, and the other functionals on r²SCAN's. Each member has its own lowest route, so the partner atoms can differ, as well as what the series changes. A route has a start and an end. Each is this route's own local minimum, with the reactants or the products side by side, and their lowest form can lie well under it. Against 10 measured activation energies of H₂'s reaction with dangling bonds and of the H's loss, with zero-point terms, HSE06 was 0.35 eV off on average (16% of their size). That missed our marks, but beat predicting no change between like cases. The others' mean misses were: HISS 0.36 eV (17%), r²SCAN 0.39 eV (18%). At the Si and Ge of a channel, its barriers counted from H₂ in the gas were on average 0.33 eV too low (21%), and its energies to free an H atom 0.48 eV too high (18%). Some of the measured barriers count from H₂ dissolved in the oxide, which could move that first error by 0.1 eV (6%) either way. Those are all in Si, SiGe, SiC or SiO₂, and no other material's, passivant's or step's energy was checked."], "members": [{"member": "H that leaves", "note": "The step is H in the O vacancy → the vacancy + H on a nearby anion, in a cell of charge +1. In r²SCAN an atom over 5 Å away moves by over 0.4 Å between the ends, so the energies may include a change in the stack itself. In r²SCAN another route's end, with the products placed otherwise, lies 1.69 eV under this one's, so the barrier from there is that much higher. The two paths differ in whether In5–O260 changes, so some of the functionals' spread may come from that.", "HSE06": 0.45, "HISS": 0.51, "r²SCAN": 0.33}, {"member": "a proton that strips its H", "note": "The step is H in the O vacancy + H on a nearby anion → the vacancy + H₂, in a cell of charge +2.", "HSE06": 0.26, "HISS": 0.26, "r²SCAN": 0.25}], "agreement": {"margin": 0.05, "all methods": {"on_each_member's_sign": {"agree": 2, "disagree": 0}, "on_each_pair's_order": {"agree": 1, "disagree": 0}}, "HISS against HSE06": {"on_each_member's_sign": {"agree": 2, "disagree": 0}, "on_each_pair's_order": {"agree": 1, "disagree": 0}, "mean_difference": 0.03, "mean_absolute_difference_as_percent_of_the_mean_size": 8.5, "mean_absolute_difference_in_changes_between_members_as_percent_of_their_mean_size": 31.6}, "r²SCAN against HSE06": {"on_each_member's_sign": {"agree": 2, "disagree": 0}, "on_each_pair's_order": {"agree": 1, "disagree": 0}, "mean_difference": -0.065, "mean_absolute_difference_as_percent_of_the_mean_size": 18.3, "mean_absolute_difference_in_changes_between_members_as_percent_of_their_mean_size": 57.9}}}, {"quantity": "the reaction energy, in eV", "methods_and_checks": ["Plane-wave PAW DFT, with waves that fade out about a cutoff of 510 eV and end at 561, the one k-point (¼, ¼, ¼) and 0.01 eV of Gaussian smearing. A learned potential proposed each route, and r²SCAN and HSE06 each relaxed its ends and its elastic band, unless a member's note says otherwise. The other hybrids are single points on HSE06's path, and the other functionals on r²SCAN's. Each member has its own lowest route, so the partner atoms can differ, as well as what the series changes. A route has a start and an end. Each is this route's own local minimum, with the reactants or the products side by side, and their lowest form can lie well under it. Against 10 measured activation energies of H₂'s reaction with dangling bonds and of the H's loss, with zero-point terms, HSE06 was 0.35 eV off on average (16% of their size). That missed our marks, but beat predicting no change between like cases. The others' mean misses were: HISS 0.36 eV (17%), r²SCAN 0.39 eV (18%). At the Si and Ge of a channel, its barriers counted from H₂ in the gas were on average 0.33 eV too low (21%), and its energies to free an H atom 0.48 eV too high (18%). Some of the measured barriers count from H₂ dissolved in the oxide, which could move that first error by 0.1 eV (6%) either way. Those are all in Si, SiGe, SiC or SiO₂, and no other material's, passivant's or step's energy was checked."], "members": [{"member": "H that leaves", "note": "The step is H in the O vacancy → the vacancy + H on a nearby anion, in a cell of charge +1. In r²SCAN an atom over 5 Å away moves by over 0.4 Å between the ends, so the energies may include a change in the stack itself. In r²SCAN another route's end, with the products placed otherwise, lies 1.69 eV under this one's, so the barrier from there is that much higher. The two paths differ in whether In5–O260 changes, so some of the functionals' spread may come from that.", "HSE06": 1.47, "HISS": 1.67, "r²SCAN": 1.54}, {"member": "a proton that strips its H", "note": "The step is H in the O vacancy + H on a nearby anion → the vacancy + H₂, in a cell of charge +2.", "HSE06": 0.26, "HISS": 0.17, "r²SCAN": 0.22}], "agreement": {"margin": 0.05, "all methods": {"on_each_member's_sign": {"agree": 2, "disagree": 0}, "on_each_pair's_order": {"agree": 1, "disagree": 0}}, "HISS against HSE06": {"on_each_member's_sign": {"agree": 2, "disagree": 0}, "on_each_pair's_order": {"agree": 1, "disagree": 0}, "mean_difference": 0.055, "mean_absolute_difference_as_percent_of_the_mean_size": 16.8, "mean_absolute_difference_in_changes_between_members_as_percent_of_their_mean_size": 24.0}, "r²SCAN against HSE06": {"on_each_member's_sign": {"agree": 2, "disagree": 0}, "on_each_pair's_order": {"agree": 1, "disagree": 0}, "mean_difference": 0.015, "mean_absolute_difference_as_percent_of_the_mean_size": 6.4, "mean_absolute_difference_in_changes_between_members_as_percent_of_their_mean_size": 9.1}}}]}